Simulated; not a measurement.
{"formula": "Cr", "space_group": "Im-3m", "property": "surface energy and work function", "of": {"face": "(2 1 1)", "termination": "Cr, with Cr at 1.21 Å beneath it as cut"}, "method": {"name": "r²SCAN on a slab", "program": "dft", "known_error": "In our r²SCAN tests on four faces of Fe and Ni, work functions were 0.25 to 1.0 eV too low, and Fe's mean surface energy matched measurement; other magnets' are untested."}, "notes": ["The slab was started in the crystal's magnetic order, and no other was tried at the face.", "The surface stress is rough: in our test on one face of a metal, it went from 0.8 to 1.9 N/m with the mesh and the thickness.", "The moments are sizes, for each element's outermost atoms, however deep those lie. Each is within a sphere whose radius is about 0.4 of its atom's shortest bond, so a change in that bond at the face changes the value by that alone.", "The cut breaks 74.5 Cr–Cr (2.56 to 2.96 Å) bonds per nm², for the two new faces together.", "The slab is bare and stoichiometric. A learned potential (PET-OMat) chose its cut and starting positions, from which r²SCAN relaxed it. A reconstruction may have been missed, and no other thickness was tried.", "The remaining notes are on the crystal's structure and ground state.", "r²SCAN can give a metal moments that are too large, or that the real one lacks, and can choose the wrong order.", "r²SCAN's large moments on Cr made several metals' volumes over 5% too large in our tests."], "caution": "The crystal's structure or ground state is in some doubt; see the notes after the results.", "values": {"surface_energy_J_per_m2": 2.94, "work_function_eV": 3.95, "tensile_surface_stress_averaged_over_directions_N_per_m": -0.4, "outer_atoms_move_out_from_slab_middle_A": {"Cr": 0.02}, "moment_within_spheres_of_topmost_atoms_μB": {"Cr": 3.27}, "their_moment_within_spheres_in_the_crystal_μB": {"Cr": 2.51}}, "measured": ["The measured work function is 4.5 ± 0.15 eV, at room temperature, by photoelectric yield, on a polycrystalline film (Eastman, Physical Review B, 1970).", "A measured value depends on the face, and on how clean and flat the surface was.", "Measured on Cr (bcc, Im-3m): mean surface energy 2.2 J/m².", "Measured on Cr (bcc, Im-3m): mean surface energy 2.32 J/m² (value for 0 K).", "Measured on Cr (Im-3m): work function 4.37 eV (300 K, photoelectric threshold).", "Measured on Cr (Im-3m): work function 4.5 eV (in vacuum).", "Measured on Cr (Im-3m): work function 4.6 eV (average value)."], "structure": {"cell": {"a": 2.961}, "sites": [["Cr", "2a", 0, 0, 0]], "relaxed_in": "r²SCAN", "starting_structure": "a measured one from the Crystallography Open Database", "slab": {"atoms": 18, "thickness_A": 10.9, "surface_cell": {"a": 4.19, "b": 5.13, "gamma": 90.0}}}, "ground_state": {"method": "r²SCAN", "program": "dft", "energy_above_hull_meV_per_atom": 0, "magnetic_order": "antiferromagnetic"}, "notes_on_the_results": {"notes": ["The remaining notes are on the crystal's structure and ground state.", "Its volume ends 8% larger than in the measured structure from which it began, which is beyond the usual error.", "Learned potentials relaxed some other structures of this formula and put them higher, and DFT didn't calculate them, so one may still be lower."]}, "run_times": {"this_property": ["The learned potential PET-OMat, first guess at the structure, which DFT may not use (2 atoms): 11 s on 4 vCPUs (Intel Xeon).", "The learned potential PET-OMat, screening and relaxations of candidate slabs, 3 runs (at most 96 atoms): from 15 s (1 face) to 39 s (7 faces) on 16 vCPUs (AMD EPYC), summing to 82 s.", "r²SCAN relaxation in a fixed cell, 3 runs (spin-polarised, cell with vacuum): from 32 s (14 atoms, 117 k-points, 4 steps) to 85 s (18 atoms, 72 k-points, 5 steps) on 16 vCPUs (AMD EPYC), summing to 2.7 min.", "r²SCAN single point, 3 runs (spin-polarised, cell with vacuum): from 28 s (10 atoms, 361 k-points) to 47 s (18 atoms, 143 k-points) on 16 vCPUs (AMD EPYC), summing to 1.9 min.", "r²SCAN single point, 3 runs (2 atoms, spin-polarised): from 17 s (7,942 k-points) to 2.4 min (7,722 k-points) on 4 vCPUs (AMD EPYC), summing to 3.5 min.", "Together these used 1.8 vCPU-hours.", "These runs were for 3 cuts of its faces together."]}}